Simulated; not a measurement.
{"formula": "Ba2MnZn2As2O2", "space_group": "I4/mmm", "property": "relaxed structure and formation energy", "method": {"name": "r²SCAN", "program": "dft", "known_error": "On magnetic metals in our tests, it missed measured formation enthalpies by 0.08 eV per atom and volumes by 2% on average. Its competing phases and elements may have used any of our builds. Put on one zero, their energies agreed within 0.13 meV per atom in nine of ten, but about one magnetic run in fifty ended in another state."}, "notes": ["A learned potential took the relaxation's first steps, and DFT finished it. No distortion of lower symmetry was looked for, except any that an order of spins or orbitals brings, so the crystal may be unstable against one.", "The hull is built from a list of measured and predicted phases of these elements, in the same method. Most of those were relaxed by a learned potential and then loosely by DFT, which in a few left the potential's cell as it was.", "In our tests the cohesive energies of 22 transition metals missed by 0.4 eV per atom on average, and a compound carries its elements' errors in proportion.", "The states at the Fermi level are averaged over about 0.1 eV.", "Our list of phases has no other structure of this formula, so none was compared.", "r²SCAN can give a metal moments that are too large, or that the real one lacks, and can choose the wrong order."], "caution": "Some of these results are doubtful; see the notes after them.", "structure": {"cell": {"a": 4.223, "c": 19.507}, "sites": [["Ba", "4e", 0, 0, 0.4089], ["Mn", "2a", 0, 0, 0], ["Zn", "4d", 0, 0.5, 0.25], ["As", "4e", 0, 0, 0.1751], ["O", "4c", 0, 0.5, 0]], "relaxed_in": "r²SCAN", "before_relaxation": {"source": "a calculated one from the Materials Project", "space_group": "I4/mmm", "cell": {"a": 4.289, "c": 19.761}, "sites": [["Ba", "4e", 0, 0, 0.4093], ["Mn", "2a", 0, 0, 0], ["Zn", "4d", 0, 0.5, 0.25], ["As", "4e", 0, 0, 0.1747], ["O", "4c", 0, 0.5, 0]]}}, "values": {"formation_energy_eV_per_atom": -1.553, "energy_above_hull_meV_per_atom": 6, "cohesive_energy_eV_per_atom": 3.96, "band_gap_eV": 0.0, "states_at_fermi_level_per_eV_per_atom": 0.05, "unenhanced_sommerfeld_coefficient_mJ_per_K2_per_mol_of_atoms": 0.12, "density_g_per_cm3": 6.13, "volume_Å3_per_atom": 19.33, "magnetic_order": "antiferromagnetic", "kind_of_order_is_decided_in_this_method": false, "net_moment_μB_per_formula_unit": 0.0, "dimensions_of_bonding": 3, "is_polar": false, "nearest_neighbours_Å": {"Mn–O": 2.11, "Zn–As": 2.57, "Ba–O": 2.76}, "neighbours": {"Ba": "4 O at 2.76 Å and 4 As at 3.41 Å [BaO₄As₄ square antiprism]", "Mn": "4 O at 2.11 Å and 2 As at 3.41 Å", "Zn": "4 As at 2.57 Å and 4 Zn at 2.99 Å [ZnAs₄ tetrahedron]", "As": "4 Zn at 2.57 Å, 4 Ba at 3.41 Å and 1 Mn at 3.41 Å", "O": "2 Mn at 2.11 Å (180° apart) and 4 Ba at 2.76 Å"}, "shortest_distances_of_other_pairs_Å": {"Ba–Mn": 3.48, "Ba–Ba": 3.55, "Ba–Zn": 3.75}, "lowest_mixture_of_other_formulas": [{"formula": "BaZn2As2", "space_group": "Pnma", "share_of_atoms": 0.468, "formation_energy_eV_per_atom": -0.84, "structure_is_from": "the Materials Project"}, {"formula": "Ba4Mn2O7", "space_group": "Cmce", "share_of_atoms": 0.211, "formation_energy_eV_per_atom": -2.676, "structure_is_by_analogy": true}, {"formula": "Ba2Mn2O5", "space_group": "Ama2", "share_of_atoms": 0.195, "formation_energy_eV_per_atom": -2.591, "structure_is_from": "our own calculations"}, {"formula": "BaMn2As2", "space_group": "I4/mmm", "share_of_atoms": 0.088, "formation_energy_eV_per_atom": -0.992, "structure_is_from": "the Materials Project"}, {"formula": "BaZn13", "space_group": "Fm-3c", "share_of_atoms": 0.038, "formation_energy_eV_per_atom": -0.216, "structure_is_from": "the Materials Project"}], "energy_above_that_mixture_meV_per_atom": 6}, "notes_on_the_results": {"notes": ["Through its 4 As and 4 O, Ba shares faces with 5 Ba and 4 Mn, edges with 4 Zn, and corners with 8 Ba and 8 Zn. Through its 2 As and 4 O, Mn shares faces with 8 Ba, and corners with 4 Mn (Mn–O–Mn 180°) and 8 Zn. Through its 4 As, Zn shares edges with 4 Ba and 4 Zn, and corners with 8 Ba, 4 Mn and 4 Zn (Zn–As–Zn 111°).", "The formation energy is relative to bcc Ba, antiferromagnetic δ-Mn (lower in r²SCAN than its usual form), hcp Zn, black As (not its usual form) and O₂ molecules.", "The relaxed crystal is itself among the listed phases, one from the Materials Project, and the Materials Project or the COD lists a sample in its space group.", "The magnetic order is undecided, since the lowest states are too close to rank with confidence.", "Its electrons could fill whole bands, but these overlap the next by at least 1.35 eV."]}, "run_times": {"relaxation_and_ground_state": ["r²SCAN single point, 5 runs (9 atoms, spin-polarised): from 10 s (243 k-points, light settings) to 21 s (392 k-points, light settings) on 4 vCPUs (AMD EPYC), summing to 74 s.", "r²SCAN single point, 9 runs (spin-polarised): from 8 s (18 atoms, 128 k-points, light settings) to 41 s (36 atoms, 144 k-points, light settings) on 16 vCPUs (AMD EPYC), summing to 2.6 min.", "r²SCAN relaxation, 2 runs (spin-polarised, 6 steps): 10 s (9 atoms, 243 k-points) and 21 s (18 atoms, 128 k-points) on 16 vCPUs (AMD EPYC).", "r²SCAN single point with band energies (18 atoms, 288 k-points, bands at 96 k-points, spin-polarised): 46 s on 16 vCPUs (AMD EPYC).", "Together these used 67 vCPU-minutes."]}}